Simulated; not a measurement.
{"formula": "Mg2CoRuSb2", "space_group": "Ibam", "property": "Mössbauer parameters", "of": {"nucleus": "99Ru"}, "method": {"name": "r²SCAN", "program": "dft", "known_error": "In our tests its isomer shifts missed 11 measured ones by 0.06 mm/s on average, of a range of 1.9."}, "notes": ["The parameters are for atoms at rest. Velocities are for the γ ray of 89.4 keV. The coupling is eQVzz, for the excited level's tabulated quadrupole moment Q of +231 mb (Stone, IAEA, INDC(NDS)-0833, 2021).", "The hyperfine field rests on the calculated magnetic order, leaves out its orbital and dipolar parts, which can be as large, and isn't given as a value. In our tests on two oxides, with parallel spins, it was 0.9 and 2.9 times the measured one.", "The isomer shift is against Ru metal, from the density at the nucleus by a straight line that is fitted to the measured shifts of 11 sites. Four of those are complex ions, which we calculated in salts of our own choice. We haven't compared this nucleus's calculated couplings with measured ones.", "Spin–orbit coupling is left out, which can move the gradients at and beside Sb. In our tests it moved some heavy elements' by next to nothing, and Bi's in Bi₂Se₃ by over half.", "The gradients are those of the magnetic state, whose order, uneven filling of the orbitals or slight distortion can give a site a gradient or an asymmetry that the structure's symmetry forbids.", "The remaining notes are on the crystal's structure and ground state.", "r²SCAN puts the magnetic metals Cr, Fe and Co too low in energy beside many of their compounds, so one that has been made can seem unstable, most of all where that element is among its competing phases.", "r²SCAN can give a metal moments that are too large, or that the real one lacks, and can choose the wrong order."], "caution": "The crystal's structure or ground state is in some doubt; see the notes after the results.", "structure": {"cell": {"a": 5.987, "b": 12.379, "c": 6.104}, "sites": [["Mg", "8j", 0.2491, 0.3601, 0], ["Co", "4a", 0, 0, 0.25], ["Ru", "4b", 0.5, 0, 0.25], ["Sb", "8j", 0.2397, 0.1239, 0]], "relaxed_in": "r²SCAN", "starting_structure": "a calculated one from the Alexandria database"}, "values": {"sites": {"Ru": {"isomer_shift_mm_per_s": -0.6, "quadrupole_coupling_mm_per_s": 0.13, "Vzz_1e21_V_per_m2": 1.64, "asymmetry": 0.68, "Vzz_axis": "at 51° to its shortest bond (to Sb)", "contact_hyperfine_field_T": null}}}, "ground_state": {"method": "r²SCAN", "program": "dft", "energy_above_hull_meV_per_atom": 73, "magnetic_order": "antiferromagnetic", "kind_of_order_is_decided_in_this_method": false}, "notes_on_the_results": {"notes": ["At Ru the calculation gives a contact hyperfine field of zero.", "By Löwdin's projections, Ru's d orbitals hold 7.84 electrons, and dxy + dx²−y² − (dxz + dyz)/2 − dz² is +0.07, with z along the axis of Vzz. These counts move charge from anions to cations, so they compare only between sites with like neighbours, and to about 0.03 electron. A positive imbalance makes Vzz more positive, but uneven p orbitals, which aren't counted, often outweigh it.", "The remaining notes are on the crystal's structure and ground state.", "The magnetic order is undecided, since the lowest states are too close to rank with confidence."]}, "run_times": {"this_property": ["r²SCAN single point with electric field gradients, 2 runs (24 atoms, spin-polarised): 98 s (240 k-points) and 4.9 min (480 k-points) on 16 vCPUs (AMD EPYC).", "r²SCAN single point (24 atoms, 240 k-points, spin-polarised): 2.1 min on 16 vCPUs (AMD EPYC).", "Together these used 2.3 vCPU-hours."]}}